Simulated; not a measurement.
{"formula": "PrCuSn2", "space_group": "Cmcm", "property": "surface energy and work function", "of": {"face": "(0 0 1)", "termination": "PrCuSn2, with PrCuSn2 at 2.28 Å beneath it as cut"}, "method": {"name": "r²SCAN on a slab", "program": "our DFT code", "known_error": "In our r²SCAN tests, work functions were 0.2 eV too low on average and up to 0.7 (37 faces of 16 crystals), and five elements' mean surface energies within 21% of measurement; compounds' are untested."}, "notes": ["The surface stress is rough: in our test on one face of a metal, it went from 0.8 to 1.9 N/m with the mesh and the thickness.", "The cut breaks 14.3 Pr–Sn (3.39 to 3.56 Å), 9.5 Pr–Cu (3.46 Å), 7.2 Sn–Sn (2.80 to 3.19 Å) and 4.8 Cu–Sn (2.66 Å) bonds per nm², for the two new faces together.", "The slab is bare and stoichiometric. A learned potential (PET-OMat) chose its cut and starting positions, from which r²SCAN relaxed it. A reconstruction may have been missed, and no other thickness was tried.", "The values leave out spin–orbit coupling.", "The remaining notes are on the crystal's structure and ground state.", "Pr is calculated as trivalent, with its 4f electrons held in the core, so their moment and levels are left out. Its PAW file is pslibrary's, regenerated with an added f projector that was set by agreement with VASP.", "The ground state's values with spin–orbit coupling are our DFT code's without it, plus the changes that VASP finds in r²SCAN, since our DFT code can't add it with our PAW files that hold 4f electrons in the core."], "values": {"surface_energy_J_per_m2": 0.66, "work_function_eV": 3.97, "tensile_surface_stress_averaged_over_directions_N_per_m": 1.7, "outer_atoms_move_out_from_slab_middle_A": {"Pr": -0.26, "Cu": -0.24, "Sn": {"least": 0.04, "greatest": 0.24}}}, "structure": {"cell": {"a": 4.465, "b": 18.792, "c": 4.555}, "sites": [["Pr", "4c", 0, 0.1052, 0.25], ["Cu", "4c", 0, 0.3238, 0.25], ["Sn", "4c", 0, 0.4565, 0.25], ["Sn", "4c", 0, 0.7493, 0.25]], "relaxed_in": "r²SCAN", "starting_structure": "a calculated one from the Materials Project", "slab": {"atoms": 24, "thickness_A": 13.7, "surface_cell": {"a": 4.46, "b": 9.66, "gamma": 103.4}}}, "ground_state": {"method": "r²SCAN", "program": "our DFT code", "energy_above_hull_meV_per_atom": 24, "magnetic_order_without_4f_moments": "none"}, "run_times": {"this_property": ["The learned potential PET-OMat, first guess at the structure, which DFT may not use (8 atoms): 7 s on 4 vCPUs (Intel Xeon).", "The learned potential PET-OMat, screening and relaxations of candidate slabs, 3 runs (at most 112 atoms): from 33 s (1 face) to 3.2 min (14 faces) on 16 vCPUs (AMD EPYC), summing to 4.4 min.", "Our DFT code, r²SCAN relaxation in a fixed cell, 3 runs (cell with vacuum): from 29 s (16 atoms, 72 k-points, 5 steps) to 87 s (32 atoms, 24 k-points, 6 steps) on 16 vCPUs (AMD EPYC), summing to 2.6 min.", "Our DFT code, r²SCAN single point, 6 runs: from 18 s (8 atoms, 1,170 k-points) to 83 s (32 atoms, 54 k-points, cell with vacuum) on 16 vCPUs (AMD EPYC), summing to 3.7 min.", "Together these used 2.9 vCPU-hours.", "These runs were for 3 cuts of its faces together."]}}